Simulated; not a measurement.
{"formula": "Ac2Hg3O6", "space_group": "C2/m", "property": "spin–orbit splittings at the band edges", "method": {"name": "r²SCAN with spin–orbit coupling", "program": "dft", "known_error": "In our tests on 11 semiconductors with no atom heavier than tellurium, r²SCAN's split-off energies were typically 5% under the measured ones (in Carrier and Wei, arXiv:cond-mat/0403409), while its gaps are usually too narrow, and its spin splittings have had only one test against measurement (Sakano et al., arXiv:1205.3005)."}, "notes": ["The bands, and so the gap, were made self-consistent with spin–orbit coupling, with no atom moved.", "The crystal has an inversion, which with time reversal keeps every level twofold, so no band's spins are split.", "Coordinates of k are in the reciprocal axes of the conventional cell.", "The remaining notes are on the crystal's structure and ground state.", "The gap in r²SCAN is typically 20 to 30% too narrow, by our tests."], "structure": {"cell": {"a": 15.284, "b": 4.09, "c": 6.743, "beta": 92.5}, "sites": [["Hg", "2a", 0, 0, 0], ["Hg", "4i", 0.3303, 0, 0.9136], ["Ac", "4i", 0.1335, 0, 0.5641], ["O", "4i", 0.0188, 0, 0.2916], ["O", "4i", 0.3073, 0, 0.6217], ["O", "4i", 0.3474, 0, 0.205]], "relaxed_in": "r²SCAN", "starting_structure": "a calculated one from the Alexandria database"}, "values": {"r²SCAN_gap_without_the_coupling_eV": 2.69, "r²SCAN_gap_with_the_coupling_eV": 2.68, "valence_top_at": "zone-boundary point k = (0.5, 0.5, 0)", "conduction_bottom_at": "Γ", "valence_spin_splitting_meV": 0, "valence_spin_splitting_coefficient_α_eV_Å": 0, "conduction_spin_splitting_meV": 0, "conduction_spin_splitting_coefficient_α_eV_Å": 0}, "ground_state": {"method": "r²SCAN", "program": "dft", "energy_above_hull_meV_per_atom": 0, "magnetic_order": "none"}, "notes_on_the_results": {"notes": ["Without the coupling, neither edge is a threefold level that lies clear of the other bands, so no split-off energy is given."]}, "run_times": {"this_property": ["r²SCAN+SOC single point with band energies (11 atoms, 48 k-points, with a search for the band edges over many further k-points): 5.0 min on 16 vCPUs (Intel Xeon)."]}}